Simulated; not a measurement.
{"material": "amorphous C₈₃N₉Si₈ at 2.609 g/cm³", "nominal_atomic_percent": {"C": 83.0, "N": 9.0, "Si": 8.0}, "how_its_cells_were_made": "Learned potentials (NEPs) cooled 6 melts of about 99 atoms (starting temperature 4600 to 5200 K) at 10 to 670 K/ps, at the stated density. Of several coolings of each, the amorphous one of lowest energy was annealed by the learned potential PET-MAD. The amorphous ones were 5 from NEP89. VASP, in r²SCAN+rVV10 without spin, then relaxed each glass's atoms at 0 K. Springs hindered gas molecules from forming while it was hot. The density is an input. So fast a quench leaves far more dangling bonds than a real film has, and the composition may really crystallise or unmix.", "remarks": ["Some of these results are doubtful; see the notes after them."], "cell": "Number 3 of 5. One cell's values scatter about the glass's.", "atoms_in_the_cell": {"C": 81, "N": 8, "Si": 8}, "structure": {"method": "A learned potential's quench, last relaxed in r²SCAN+rVV10 by our DFT code.", "cubic_cell_side_angstrom": 9.411, "positions_angstrom": {"C": [[7.38, 2.67, 2.47], [7.46, 7.01, 7.18], [0.47, 2.0, 9.29], [1.01, 5.94, 2.72], [9.04, 4.11, 0.25], [2.46, 9.27, 6.74], [0.18, 0.6, 9.41], [8.49, 8.35, 2.81], [8.53, 5.18, 1.1], [8.71, 7.59, 6.39], [6.55, 4.03, 5.54], [5.17, 4.08, 6.25], [7.55, 8.42, 0.04], [3.74, 5.23, 0.17], [5.94, 0.27, 4.91], [7.25, 0.42, 4.39], [7.27, 1.4, 8.81], [3.83, 4.92, 8.19], [4.98, 0.13, 2.69], [5.39, 7.08, 5.61], [6.2, 4.5, 8.53], [9.25, 6.25, 1.78], [2.55, 0.79, 4.03], [8.13, 1.11, 5.17], [1.61, 5.34, 8.84], [1.91, 1.14, 6.38], [2.27, 5.84, 1.98], [7.09, 5.44, 5.41], [7.39, 9.22, 3.11], [6.28, 1.92, 0.19], [9.04, 3.51, 5.31], [8.29, 5.74, 4.87], [6.98, 6.31, 2.42], [1.12, 2.8, 8.3], [6.48, 6.5, 6.16], [2.61, 8.87, 9.35], [8.2, 7.02, 2.51], [2.53, 5.26, 7.75], [0.46, 8.74, 3.02], [1.68, 2.44, 7.02], [9.09, 2.76, 0.71], [0.76, 4.16, 8.73], [9.15, 4.66, 4.53], [3.3, 8.65, 5.63], [5.29, 7.9, 8.5], [4.72, 3.1, 2.8], [4.02, 3.96, 5.51], [7.19, 1.1, 7.4], [2.53, 0.43, 2.65], [4.72, 5.91, 2.21], [7.71, 1.81, 6.36], [7.18, 5.4, 1.29], [6.28, 9.15, 2.25], [4.58, 8.16, 6.27], [5.15, 2.66, 1.55], [3.63, 0.24, 4.65], [6.66, 9.22, 7.18], [5.1, 8.43, 0.35], [8.24, 0.37, 9.33], [2.95, 8.67, 7.98], [1.33, 9.31, 2.09], [1.21, 9.04, 0.58], [4.22, 8.03, 7.67], [6.34, 8.63, 0.97], [5.72, 9.17, 6.18], [3.77, 8.85, 0.76], [7.91, 3.29, 6.29], [3.43, 5.97, 2.81], [8.73, 2.46, 2.09], [3.63, 6.79, 4.02], [0.87, 4.83, 3.72], [9.0, 6.97, 5.2], [4.86, 5.4, 0.93], [5.72, 6.37, 3.05], [2.43, 5.51, 0.66], [6.11, 5.03, 0.42], [6.78, 8.05, 8.11], [3.76, 0.04, 2.03], [5.08, 4.47, 7.65], [5.02, 6.82, 4.26], [4.86, 0.23, 4.06]], "N": [[4.9, 2.19, 0.24], [6.49, 2.43, 1.48], [1.93, 4.08, 4.12], [0.33, 2.16, 2.82], [8.28, 5.96, 7.8], [1.8, 5.49, 6.61], [1.67, 1.28, 4.95], [2.69, 7.44, 4.75]], "Si": [[6.27, 3.18, 3.82], [9.38, 7.54, 0.28], [0.51, 6.59, 7.62], [3.61, 4.1, 3.72], [2.18, 3.9, 5.9], [1.04, 7.4, 4.11], [7.93, 4.28, 7.95], [0.16, 1.95, 4.49]]}}, "density": {"method": "It's an input.", "g_per_cm3": 2.61}, "pressure": {"method": "The static pressure at that density, in r²SCAN+rVV10 by our DFT code.", "known_error": "It was within 1.5 GPa of VASP's in 19 films. It depends on the quench, and isn't a prediction of a deposited film's stress.", "gpa": 6.2}, "thermal_conductivity": {"method": "Calculated by the harmonic theory of Allen and Feldman, in r²SCAN+rVV10 without spin, by our plane-wave PAW DFT code. That relaxed the cell's atoms again at its volume, to 0.003 eV/Å, and found its force constants by perturbation theory, at 500 eV and the k-point (¼, ¼, ¼). They were interpolated to 4×4×4 wavevectors. The long-ranged forces of the Born charges are left out in this cell, where the filled and empty levels at that k-point, which may be a defect's, lie within 0.5 eV, and the levels there are smeared by 0.05 eV. A mode's diffusivity sums its couplings to the others by the heat flux, and we gave that sum's delta function a Gaussian's standard deviation of 2.6 meV, which is four spacings of the lower half of the modes. The modes have Bose–Einstein statistics, and the structure is frozen at every temperature. Anharmonicity, the long free paths of sound waves, any electrons' heat and a film's interfaces are left out.", "known_error": "It failed its check, and can read far too low. For 17 films of silicon nitride, silicon and carbon at room temperature, it gave a median 0.7 of the measured value, and 0.4 to 1.0 for eight in ten. It told them apart no better than one constant does. Hydrogenated silicon came out at a third of the measured value, and a bulk diamond-like carbon at under a tenth. Three carbon films read 0.8 to 1.5 at room temperature, and 0.4 to 0.9 at 100 K.", "cautions": ["Some of these results are doubtful; see the notes after them."], "at_300_k_w_per_m_k": 1.62, "along_x_y_and_z_at_300_k_w_per_m_k": [1.92, 0.911, 2.03], "by_temperature_w_per_m_k": {"100 K": 0.455, "150 K": 0.797, "200 K": 1.11, "250 K": 1.39, "300 K": 1.62, "400 K": 1.96, "500 K": 2.19, "600 K": 2.34}, "notes_on_the_results": {"cautions": ["In this cell, halving or doubling the Gaussian changes the value at 100 K by 15%."]}}, "notes_on_the_results": {"remarks": ["1 of the 6 melts ended with crystallites or stacked layers, and is left out."]}, "run_times": ["r²SCAN+rVV10 relaxation, perturbation theory and Allen–Feldman sums in our DFT code (97 atoms): 339 s on 16 vCPUs (AMD EPYC)."]}